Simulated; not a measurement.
{"formula": "La4B2CI5", "space_group": "C2/m", "property": "electric field gradients and quadrupole couplings", "method": {"name": "r²SCAN+rVV10", "program": "dft", "known_error": "In our tests on 74 crystals, 83 quadrupole couplings of various elements lay typically 10% from the measured ones, and within 25% four times in five, though small ones can be far off."}, "notes": ["The gradients are for atoms at rest. Vzz is the tensor's principal value of largest size. A coupling is the size of eQVzz/h, for the isotope's tabulated quadrupole moment Q (Stone, IAEA, INDC(NDS)-0833, 2021). A site's number counts its element's sites in the structure's order.", "Spin–orbit coupling is left out, which can move the gradients at and beside I. In our tests it moved some heavy elements' by next to nothing, and Bi's in Bi₂Se₃ by over half."], "caution": "Some of these results are doubtful; see the notes after them.", "values": {"sites": {"La1": {"Vzz_1e21_V_per_m2": -6.71, "asymmetry": 0.76, "isotope": "139La", "quadrupole_coupling_size_MHz": 33.4, "highest_NQR_line_MHz": 6.72}, "La2": {"Vzz_1e21_V_per_m2": 13.0, "asymmetry": 0.02, "isotope": "139La", "quadrupole_coupling_size_MHz": 64.9, "highest_NQR_line_MHz": 13.9}, "La3": {"Vzz_1e21_V_per_m2": -10.4, "asymmetry": 0.58, "isotope": "139La", "quadrupole_coupling_size_MHz": 51.9, "highest_NQR_line_MHz": 10.7}, "La4": {"Vzz_1e21_V_per_m2": -8.04, "asymmetry": 0.9, "isotope": "139La", "quadrupole_coupling_size_MHz": 40.1, "highest_NQR_line_MHz": 7.84}, "B1": {"Vzz_1e21_V_per_m2": 1.74, "asymmetry": 0.78, "isotope": "11B", "quadrupole_coupling_size_MHz": 1.71, "highest_NQR_line_MHz": 0.935}, "B2": {"Vzz_1e21_V_per_m2": -0.97, "asymmetry": 0.45, "isotope": "11B", "quadrupole_coupling_size_MHz": 0.948, "highest_NQR_line_MHz": 0.49}, "C": {"Vzz_1e21_V_per_m2": -3.17, "asymmetry": 0.15}, "I1": {"Vzz_1e21_V_per_m2": -4.5, "asymmetry": 0.7, "Vzz_axis": "along b", "isotope": "127I", "quadrupole_coupling_size_MHz": 74.9, "highest_NQR_line_MHz": 20.8}, "I2": {"Vzz_1e21_V_per_m2": -4.76, "asymmetry": 0.69, "Vzz_axis": "along b", "isotope": "127I", "quadrupole_coupling_size_MHz": 79.1, "highest_NQR_line_MHz": 22.0}, "I3": {"Vzz_1e21_V_per_m2": 9.23, "asymmetry": 0.61, "Vzz_axis": "towards a neighbouring La", "isotope": "127I", "quadrupole_coupling_size_MHz": 154, "highest_NQR_line_MHz": 43.4}, "I4": {"Vzz_1e21_V_per_m2": 5.78, "asymmetry": 0.16, "Vzz_axis": "at 83° to its shortest bond (to La)", "isotope": "127I", "quadrupole_coupling_size_MHz": 96.2, "highest_NQR_line_MHz": 28.7}, "I5": {"Vzz_1e21_V_per_m2": -15.9, "asymmetry": 0.29, "Vzz_axis": "at 88° to its shortest bond (to La)", "isotope": "127I", "quadrupole_coupling_size_MHz": 265, "highest_NQR_line_MHz": 78.3}}}, "structure": {"cell": {"a": 23.518, "b": 4.277, "c": 18.871, "beta": 125.72}, "sites": [["La", "4i", 0.0049, 0, 0.5924], ["La", "4i", 0.0116, 0, 0.8734], ["La", "4i", 0.3426, 0, 0.3955], ["La", "4i", 0.3693, 0, 0.8972], ["B", "4g", 0, 0.1851, 0], ["B", "4i", 0.4964, 0, 0.0493], ["C", "4i", 0.4636, 0, 0.4758], ["I", "4i", 0.1615, 0, 0.2582], ["I", "4i", 0.1617, 0, 0.4794], ["I", "4i", 0.1792, 0, 0.7504], ["I", "4i", 0.1811, 0, 0.0172], ["I", "4i", 0.4836, 0, 0.2635]], "relaxed_in": "r²SCAN+rVV10", "starting_structure": "a calculated one from the Materials Project"}, "ground_state": {"method": "r²SCAN+rVV10", "program": "dft", "energy_above_hull_meV_per_atom": 3, "magnetic_order": "none"}, "notes_on_the_results": {"notes": ["At I2, a coarser mesh of k-points changes the gradient by 7%.", "By Löwdin's projections, I3's p orbital along the axis of Vzz holds 1.71 electrons, and the two across it 1.78 each on average; I4's p orbital along the axis of Vzz holds 1.74 electrons, and the two across it 1.76 each on average; I5's p orbital along the axis of Vzz holds 1.88 electrons, and the two across it 1.72 each on average. These counts move charge from anions to cations, so they compare only between sites with like neighbours, and to about 0.03 electron. In our tests an imbalance of under 0.2 electron followed the gradient poorly.", "At La1, La2, La3, La4, B1, B2 and C, a coarser mesh of k-points may change the gradient by up to a quarter, or by 0.04 × 10²¹ V/m² where it is small.", "Where the asymmetry is near 1, Vzz's sign and axis say little."]}, "run_times": {"this_property": ["r²SCAN+rVV10 single point with electric field gradients, 2 runs (24 atoms): 62 s (144 k-points) and 3.1 min (300 k-points) on 16 vCPUs.", "r²SCAN+rVV10 single point (24 atoms, 144 k-points): 74 s on 16 vCPUs (AMD EPYC).", "Together these used 86 vCPU-minutes."]}}